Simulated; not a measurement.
{"formula": "HgS", "space_group": "F-43m", "property": "point defect", "of": {"defect": "La on Hg's site"}, "method": {"name": "HSE06 supercell at one k-point, with the atoms held where r²SCAN+rVV10 left them after a search in PBEsol, and corrected for its size", "program": "VASP 6.6.1, with our DFT code for the band gap and the permittivities, and pydefect 0.10.1 for the correction", "known_error": "Twenty donors' levels were 0.13 eV from measured ones on average, but the eight deeper than 0.1 eV were 0.3 off and the worst 1.2; those tests had no host whose gap r²SCAN closes."}, "notes": ["A shallow level's depth isn't the hybrid's own, since the model takes its mass and permittivity from the study in r²SCAN.", "The remaining notes are on the crystal's structure and ground state.", "A real form can lie above another if it is made at high pressure or temperature. DFT can also misrank two forms, as r²SCAN puts rutile above anatase, and hcp Co above bcc."], "caution": "Some of these results are doubtful; see the notes after them.", "values": {"host_band_gap_eV": 0.39, "stable_charges": [1, 0], "transition_levels": [{"charges": "+1/0", "above_valence_band_eV": 0.39, "below_conduction_band_eV": 0.0, "kind": "shallow donor"}]}, "structure": {"cell": {"a": 5.895}, "sites": [["Hg", "4a", 0, 0, 0], ["S", "4c", 0.25, 0.25, 0.25]], "relaxed_in": "r²SCAN+rVV10", "starting_structure": "a measured one from the Crystallography Open Database"}, "ground_state": {"method": "r²SCAN+rVV10", "program": "our DFT code", "energy_above_hull_meV_per_atom": 42, "magnetic_order": "none"}, "notes_on_the_results": {"notes": ["Charges from +1 to −1 were calculated, in a supercell of 54 atoms whose images lie 12.5 Å apart. There, at one mean-value k-point, away from Γ, VASP relaxed eight defect structures with PBEsol, and then, with r²SCAN+rVV10, the best at each charge that the defect held. A relaxation stops, often at its first step in the second functional, once it is predicted to gain under 4 meV more in the first or 8 meV in the second, and that gain is counted. One that runs out of steps may have up to 50 meV left. The size correction (after Kumagai and Oba) uses a static permittivity of 18.9, from our DFT code's perturbation theory with r²SCAN. That functional gives this crystal next to no gap, so the permittivity is a rough one, from a coarse k-mesh that avoids the points of high symmetry, and with the response to a field in HSE06.", "VASP then ran HSE06 on two of the defect's structures and on the perfect cell, with the atoms held. Those are the states that were stable in r²SCAN or might become so, and the hybrid hasn't tested any other charge. The valence-band top is the perfect cell's highest level, moved by r²SCAN's step from its k-point to the true top, and the gap of 0.4 eV is HSE06's by our DFT code. Spin–orbit coupling is left out, and may narrow that gap by up to a few tenths of an eV.", "As the Fermi level rises through the gap, the defect's charge goes from +1 to 0. (+1/0) is shallow: no deeper state of its electron was found, and a hydrogen-like model with a calculated band mass of 0.078 free-electron masses binds it by under 0.01 eV. No negative state was found to be stable in the gap.", "Counting from the valence-band top, the study from r²SCAN+rVV10's energies, in the same gap, has (+1/0) shallow, under 0.01 eV from the conduction-band bottom by a hydrogen-like model.", "At a charge of +1, it has 4 S at 2.76 Å, where Hg had 4 S at 2.55 Å, and lies 0.3 Å off the site.", "In HSE06 some of the charge is in a band at a charge of 0, so that state is left out.", "Where La has a partly filled d or f shell, its levels are less sure, since its structures and spins are r²SCAN's, and a hybrid too can misplace such a shell. At a charge of −1 the extra electrons spread widely from each of the search's usual starting structures that settled in PBEsol, whose conduction band lies too low. So four distorted starting structures were relaxed again at a k-point where that band lies 0.70 eV higher. None gave a settled structure with those electrons localised in the gap. A DX centre isn't ruled out.", "These further numbers aren't settled. A state at a charge of 0 isn't counted, since some of the charge is in a band. If it is counted, then by HSE06's own states, at +1 and 0, (+1/0) lies 1.20 eV inside the conduction band. The energy of so spread an electron depends on the cell. At its one k-point, the perfect crystal's lowest empty level lies 1.36 eV above the conduction-band bottom, and the electron gains up to 0.09 eV by exchange with itself.", "With so narrow a gap in r²SCAN the bands are far from parabolic, so the band mass is rough, and so is a shallow level's depth. Only the nearest neighbours are listed, so longer bonds may be left out.", "In r²SCAN+rVV10 the crystal's bands meet or nearly do, so its step to the valence-band top is rough.", "The remaining notes are on the crystal's structure and ground state.", "The crystal lies 42 meV per atom above another structure of this formula, a measured one (COD 9012082) in space group P3_221.", "The ground state's bands, in r²SCAN+rVV10, touch or overlap only slightly, and that functional can close a real gap."]}, "run_times": {"this_property": ["Our DFT code, r²SCAN single point, 2 runs (2 atoms): 3 s (6×6×6 k-mesh) and 6 s (16×16×16 k-mesh) on 4 vCPUs (AMD EPYC).", "Our DFT code, r²SCAN single point with band energies, 4 runs (2 atoms): from 3 s (1,024 k-points, bands at 2 k-points) to 8 s (1,024 k-points, bands at 413 k-points) on 4 vCPUs (AMD EPYC), summing to 21 s.", "Our DFT code, HSE06 single point (2 atoms, 7×7×7 k-mesh): 6 s on 16 vCPUs (AMD EPYC).", "Our DFT code, HSE06 single point with band energies, 2 runs (2 atoms, 7×7×7 k-mesh, bands at 2 k-points): 10 to 11 s each on 16 vCPUs (AMD EPYC).", "Our DFT code, r²SCAN DFPT permittivity and Born charges with their ground state, stopped by an error (2 atoms, 6×6×6 k-mesh): 4 s on 16 vCPUs (AMD EPYC).", "Our DFT code, HSE06 DFPT permittivity and Born charges with their ground state (2 atoms, 6×6×6 k-mesh): 3.8 min on 16 vCPUs (AMD EPYC).", "Our DFT code, r²SCAN DFPT Γ-point phonons with their ground state (2 atoms, 6×6×6 k-mesh): 19 s on 4 vCPUs (AMD EPYC).", "pydefect, finite-size charge corrections, 8 runs: 2 to 3 s each on 4 vCPUs, summing to 22 s.", "Its runs, timed or not, include those on the perfect crystal, and the semilocal search for the defect's structures."]}}